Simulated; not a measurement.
{"formula": "Rh6Sn3B2Bi2", "space_group": "P-62m", "property": "band gap", "method": {"name": "HSE06, without phonons or spin–orbit coupling, but for the values that name the coupling", "program": "dft", "known_error": "In our tests HSE06 closed several narrow gaps, of up to 0.3 eV, and an optical one of 0.75 eV. A zero can also be false where the real crystal has a lower symmetry."}, "values": {"band_gap_eV": 0.0, "band_gap_with_spin_orbit_eV": 0.0}, "structure": {"cell": {"a": 6.695, "c": 5.643}, "sites": [["Rh", "6i", 0.2469, 0, 0.2507], ["Sn", "3f", 0.5985, 0, 0], ["B", "1a", 0, 0, 0], ["B", "1b", 0, 0, 0.5], ["Bi", "2d", "1/3", "2/3", 0.5]], "relaxed_in": "r²SCAN", "starting_structure": "a calculated one, made by putting other elements into a structure from the Materials Project or the Crystallography Open Database and relaxing it with the learned potential PET-OMat"}, "ground_state": {"method": "r²SCAN", "program": "dft", "energy_above_hull_meV_per_atom": 34, "band_gap_eV": 0.0, "band_gap_with_spin_orbit_eV": 0.0, "magnetic_order": "none"}, "notes_on_the_results": {"notes": ["When HSE06 is made self-consistent with spin–orbit coupling, there is still no gap."]}, "run_times": {"this_property": ["HSE06 single point with band energies (13 atoms, 80 k-points, bands at 9 k-points): 65 s on 16 vCPUs (AMD EPYC).", "r²SCAN+SOC single point with band energies (13 atoms, 150 k-points, with a search for the band edges over many further k-points): 37 s on 16 vCPUs (Intel Xeon).", "HSE06+SOC single point with band energies (13 atoms, 80 k-points, bands at 5 k-points): 7.8 min on 32 vCPUs (AMD EPYC).", "Together these used 4.6 vCPU-hours."]}}